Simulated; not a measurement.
{"formula": "BiMnSe2Br", "space_group": "C2/m", "property": "magnetic ordering temperature, exchange couplings and magnons", "method": {"name": "r²SCAN linear response, with a classical Monte Carlo", "program": "The DFT code and UppASD 6.0.2"}, "notes": ["These values belong to the calculated collinear order, which may well not be the real one, and another order would have others.", "The spins are turned slightly, with all the electrons free to relax, and the energy is mapped on E = −Σ J e·e over pairs of unit vectors, so a positive J favours parallel spins.", "The model leaves out anisotropy, which can hold a collinear order against a small gain.", "The Curie–Weiss temperature is much rougher than an ordering temperature, and can have the wrong sign where couplings compete.", "A coupling's neighbours are the number of such pairs that an atom of its first site has, on average.", "With the same couplings, quantum spins S would have mean-field and Curie–Weiss temperatures (S + 1)/S times as large as these classical ones.", "An element's sites are numbered as they come in the structure.", "The values leave out spin–orbit coupling.", "The remaining notes are on the crystal's structure and ground state.", "Without spin–orbit coupling, the gap in r²SCAN+rVV10 of a compound of Pb, Bi or Po can be far wider than the real one, as it is in PbTe and Bi₂Te₃.", "With spin–orbit coupling a gap in r²SCAN+rVV10 is usually too narrow, so it needn't be nearer the real one than the gap without.", "r²SCAN+rVV10 can choose the wrong magnetic order, or give one to a crystal that really has none."], "caution": "Some of these results are doubtful; see the notes after them.", "structure": {"cell": {"a": 12.978, "b": 4.021, "c": 9.817, "beta": 89.69}, "sites": [["Bi", "4i", 0.2816, 0, 0.2007], ["Mn", "2a", 0, 0, 0], ["Mn", "2c", 0, 0, 0.5], ["Se", "4i", 0.0715, 0, 0.7511], ["Se", "4i", 0.3641, 0, 0.944], ["Br", "4i", 0.3674, 0, 0.5654]], "relaxed_in": "r²SCAN+rVV10", "starting_structure": "a calculated one, made by putting other elements into a structure from the Materials Project or the Crystallography Open Database and relaxing it with the learned potential PET-OMat"}, "values": {"neel_temperature_K": null, "mean_field_temperature_K": null, "curie_weiss_temperature_K": -107, "model_keeps_the_order": false, "magnon_bandwidth_meV": null, "mean_spins_with_what_they_induce_μB": {"Mn1": 4.94, "Mn2": 4.96}, "chief_couplings": [{"pair": "Mn1–Mn1", "distance_Å": 4.02, "neighbours": 2, "spins": "opposed", "J_meV": -2.72}, {"pair": "Mn1–Mn1", "distance_Å": 6.79, "neighbours": 4, "spins": "half opposed", "J_meV": 0.34}, {"pair": "Mn1–Mn1", "distance_Å": 8.86, "neighbours": 4, "spins": "half opposed", "J_meV": -3.04}, {"pair": "Mn2–Mn2", "distance_Å": 4.02, "neighbours": 2, "spins": "opposed", "J_meV": -1.42}, {"pair": "Mn2–Mn2", "distance_Å": 8.04, "neighbours": 2, "spins": "parallel", "J_meV": -0.4}, {"pair": "Mn1–Mn2", "distance_Å": 4.91, "neighbours": 2, "spins": "opposed", "J_meV": -6.66}, {"pair": "Mn1–Mn2", "distance_Å": 10.15, "neighbours": 4, "spins": "half opposed", "J_meV": -1.03}]}, "ground_state": {"method": "r²SCAN+rVV10", "program": "dft", "energy_above_hull_meV_per_atom": 0, "magnetic_order": "antiferromagnetic"}, "notes_on_the_results": {"notes": ["In this calculation it is an insulator.", "All of one atom's couplings add up to: Mn1 +18.3, Mn2 +15.4 meV. In such a sum each counts as positive where it favours this order. The model fades them out between 7 and 14 Å, and each sum is of the faded ones, though the chief couplings are given whole. In the model, parallel spins lie 22 meV per spin above this order, with the structure held.", "Cooled in UppASD, the model ends in a spiral or canted state, 1.0 meV per spin below this order. That gain is 10.7% of the cooled state's energy. In that state the Mn1–Mn1 pairs at 8.86 Å that are parallel in this order have a mean cosine of −0.96, and the Mn1–Mn2 pairs at 10.15 Å that are opposed in this order have a mean cosine of +0.96.", "In a classical Monte Carlo (UppASD) the cooled state orders at 44 K, against 78 K in mean field. Since that state isn't the collinear order that was calculated, neither of its temperatures is given as a value. Couplings from small turns may not hold so far from the calculated order, so they suggest only that turning some spins would lower it.", "The response is on a k-mesh of 48 points, with a smearing of 0.05 eV.", "For Cr, Mn, Fe and Ni, r²SCAN's couplings are usually too strong (judging by Alaei et al., arXiv:2504.15764). Classical spins order too low, which partly hides that in the temperature.", "The remaining notes are on the crystal's structure and ground state.", "The ground state's band edges weren't searched for again with spin–orbit coupling, so its gap with that may be too wide."]}, "run_times": {"this_property": ["r²SCAN single point (20 atoms, 36 k-points, spin-polarised, light settings): 15 s on 16 vCPUs (Intel Xeon).", "r²SCAN single point with exchange couplings (20 atoms, 48 k-points, spin-polarised): 12 min on 16 vCPUs (Intel Xeon).", "UppASD, classical Heisenberg Monte Carlo temperature scan with the model's ground state (4 spins and 184 couplings per cell, supercells of some thousands of spins): 2.3 min on 2 vCPUs (AMD EPYC).", "Together these used 3.4 vCPU-hours."]}}